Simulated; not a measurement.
{"material": "amorphous Lu₀.₉Ti₀.₁O₁.₅₅ on GaN", "family": "amorphous insulators on GaN and silicon carbide", "design": {"channel": "GaN", "host": "Lu", "guest": "Ti", "share": 0.1, "nitrogen": 0}, "what": "one cell of amorphous Lu₀.₉Ti₀.₁O₁.₅₅", "formula": "Lu36Ti4O62", "method": "Quenched from the melt with the learned potential PET-MAD, which also gave the vibrations, and relaxed with its cell in r²SCAN (our DFT code). The gap with vibrations is from one snapshot, so its difference from the gap at rest is noisy. A gap is at Γ. It passes over one filled level for every 20 anions, and up to as many empty ones that are spread over fewer than ten atoms. The optical permittivity is from r²SCAN in VASP.", "check_against_measurements": {"summary": "Barriers for holes were compared with 18 photoemission values from three groups, mostly of simple oxides on GaN. A change of insulator within one group's values was 0.63 eV off, against 1.03 eV for predicting no change, but among the metal oxides alone it was hardly better than predicting no change. Barriers for electrons failed the same check (1.6 eV off, no better than no change), and oxynitrides, the interface's own dipole and the other properties are unchecked.", "properties": {"barrier for holes": {"bar": "missed, with an error in a change of 0.63 eV, where 0.5 was allowed and predicting no change gives 1.03", "least_change_taken_as_resolved": "0.65 eV"}}, "failed": {"barrier for electrons": "an error in a change of 1.63 eV, against a bar of 0.50 and 1.60 for predicting no change"}}, "known_limit": "Against 12 measured cases on GaN and SiC, ten of this method's conduction edges were within about 0.8 eV, as often high as low. MgO's was about 3 eV too low, and that of an oxide of Al and Ti 1.5 eV too high. So a change in the barrier for electrons between insulators was no better than predicting none.", "caveats": ["By our own rule, a cell is partly crystallised if its cations' strongest Bragg peak is over half a perfect crystal's. Glassy ones have 0.15 to 0.4 of it, and some lie between.", "The hybrid's gaps of these glasses can miss those of real films by about 2 eV either way. Silica's is 9.9 eV against a measured 8.9 (Afanas'ev and Stesmans, 2000), and MgO's barriers on GaN are 2.3 eV for holes and 0.1 for electrons, against a measured 1.2 and 2.8 (Supardan and colleagues, 2019)."], "quench_ps": 14.1, "partly_crystallised": false, "density_g_cm3": 8.803, "optical_permittivity_zz": 3.807, "gap_ev": {"r2scan": 3.669, "hse06": 5.027, "dielectric_dependent_pbe0": 5.816, "dielectric_dependent_pbe0_with_vibrations": 5.729}, "cations": {"Lu": {"anions_around": 6.222, "median_bond_angstrom": 2.234}, "Ti": {"anions_around": 5.5, "median_bond_angstrom": 1.963}}, "largest_force_left_ev_angstrom": 0.037, "structure_from_learned_potential": {"lattice_angstrom": [[11.089, 0.0, 0.0], [0.0, 11.089, 0.0], [0.0, 0.0, 11.089]], "sites_fractional": [["O", 0.4919, 0.3718, 0.8134], ["Lu", 0.2122, 0.6624, 0.916], ["Lu", 0.2059, 0.1951, 0.62], ["O", 0.4681, 0.1735, 0.2419], ["Lu", 0.308, 0.9502, 0.4811], ["O", 0.6878, 0.4908, 0.1328], ["O", 0.2506, 0.3389, 0.752], ["Lu", 0.7817, 0.8889, 0.1657], ["O", 0.9299, 0.4604, 0.2473], ["O", 0.4084, 0.9645, 0.0866], ["Lu", 0.8028, 0.1619, 0.3256], ["O", 0.3866, 0.1945, 0.9921], ["O", 0.912, 0.9879, 0.3457], ["O", 0.097, 0.7678, 0.0457], ["Lu", 0.6697, 0.9263, 0.4957], ["Lu", 0.4654, 0.7435, 0.7195], ["O", 0.1614, 0.5052, 0.3049], ["O", 0.6352, 0.8415, 0.6718], ["Lu", 0.2105, 0.6625, 0.4514], ["O", 0.2347, 0.9911, 0.3052], ["O", 0.9338, 0.9802, 0.0802], ["Lu", 0.9727, 0.8122, 0.4165], ["O", 0.6555, 0.2834, 0.3287], ["Ti", 0.002, 0.8785, 0.9576], ["O", 0.7151, 0.1122, 0.5062], ["O", 0.884, 0.8131, 0.5985], ["O", 0.8791, 0.7359, 0.2528], ["O", 0.1358, 0.8512, 0.5271], ["O", 0.68, 0.0248, 0.2528], ["O", 0.319, 0.1628, 0.4746], ["Lu", 0.8566, 0.1889, 0.6227], ["Lu", 0.7008, 0.9488, 0.8279], ["Lu", 0.2787, 0.3494, 0.3893], ["O", 0.3982, 0.8447, 0.862], ["O", 0.3392, 0.7092, 0.0617], ["O", 0.0959, 0.7912, 0.8099], ["O", 0.0798, 0.5325, 0.8286], ["Lu", 0.8234, 0.3815, 0.0765], ["O", 0.4547, 0.4796, 0.0342], ["Lu", 0.7646, 0.6458, 0.9699], ["Ti", 0.8447, 0.4322, 0.7853], ["O", 0.3692, 0.7672, 0.5535], ["O", 0.9319, 0.2198, 0.1586], ["O", 0.4962, 0.9743, 0.4634], ["O", 0.5862, 0.6788, 0.886], ["Lu", 0.0066, 0.6738, 0.6876], ["Lu", 0.3041, 0.3594, 0.9477], ["O", 0.1173, 0.76, 0.2921], ["Lu", 0.4853, 0.6607, 0.4303], ["Lu", 0.5168, 0.1603, 0.4257], ["Lu", 0.2478, 0.85, 0.1717], ["O", 0.0238, 0.0108, 0.8588], ["Lu", 0.2975, 0.1467, 0.159], ["Lu", 0.0222, 0.6311, 0.1749], ["O", 0.6583, 0.935, 0.0143], ["Lu", 0.6427, 0.2437, 0.8484], ["O", 0.1484, 0.2652, 0.014], ["O", 0.6653, 0.7481, 0.4211], ["Lu", 0.5062, 0.8001, 0.0278], ["Lu", 0.5679, 0.0845, 0.0997], ["O", 0.0177, 0.6316, 0.4936], ["O", 0.3498, 0.5171, 0.465], ["O", 0.7806, 0.1107, 0.785], ["O", 0.6666, 0.73, 0.1297], ["Lu", 0.5475, 0.3657, 0.1885], ["Lu", 0.0942, 0.3683, 0.1686], ["O", 0.339, 0.3644, 0.201], ["O", 0.6589, 0.2506, 0.0472], ["Lu", 0.3643, 0.0291, 0.8801], ["O", 0.7005, 0.4614, 0.8946], ["Lu", 0.0574, 0.0588, 0.2402], ["Lu", 0.9734, 0.4496, 0.4419], ["Ti", 0.1285, 0.4462, 0.6989], ["Lu", 0.4085, 0.456, 0.6441], ["Lu", 0.6736, 0.3897, 0.4876], ["Lu", 0.7299, 0.6072, 0.2783], ["O", 0.4967, 0.3218, 0.5371], ["O", 0.5461, 0.0744, 0.8464], ["O", 0.1885, 0.5155, 0.0556], ["O", 0.9138, 0.5497, 0.0286], ["Lu", 0.0869, 0.9469, 0.6872], ["O", 0.0337, 0.1162, 0.6136], ["O", 0.9623, 0.4146, 0.6606], ["Lu", 0.9951, 0.1565, 0.9768], ["O", 0.1523, 0.2278, 0.2809], ["O", 0.835, 0.603, 0.757], ["O", 0.5573, 0.5844, 0.615], ["O", 0.8617, 0.2933, 0.4584], ["Lu", 0.7361, 0.6738, 0.5989], ["O", 0.1615, 0.0206, 0.0784], ["O", 0.5609, 0.5118, 0.3314], ["O", 0.354, 0.7185, 0.3031], ["O", 0.2634, 0.0272, 0.7017], ["Ti", 0.5293, 0.5146, 0.8943], ["O", 0.8543, 0.8157, 0.9189], ["O", 0.3819, 0.5777, 0.814], ["Lu", 0.3275, 0.5602, 0.1848], ["O", 0.7903, 0.5391, 0.4656], ["O", 0.1453, 0.3613, 0.5316], ["O", 0.1952, 0.5811, 0.6406], ["O", 0.8931, 0.3133, 0.8965], ["O", 0.7397, 0.344, 0.6886]]}, "structure_after_r2scan": {"lattice_angstrom": [[11.615, -0.262, -0.016], [-0.262, 11.168, 0.07], [-0.016, 0.07, 10.886]], "sites_fractional": [["O", 0.4886, 0.3667, 0.8296], ["Lu", 0.2168, 0.6326, 0.9017], ["Lu", 0.1838, 0.1914, 0.617], ["O", 0.4714, 0.1763, 0.2171], ["Lu", 0.3187, 0.9533, 0.5015], ["O", 0.7158, 0.5046, 0.1377], ["O", 0.2546, 0.3333, 0.7197], ["Lu", 0.7963, 0.8938, 0.1496], ["O", 0.9423, 0.4832, 0.2282], ["O", 0.4137, 0.9621, 0.0719], ["Lu", 0.8003, 0.1609, 0.3334], ["O", 0.3118, 0.1711, 0.9837], ["O", 0.9318, 0.0005, 0.3135], ["O", 0.1294, 0.7336, 0.0429], ["Lu", 0.6435, 0.9372, 0.4616], ["Lu", 0.476, 0.7347, 0.713], ["O", 0.1656, 0.4944, 0.2932], ["O", 0.6363, 0.8456, 0.6536], ["Lu", 0.2121, 0.6701, 0.4569], ["O", 0.2963, 0.9662, 0.3092], ["O", 0.9186, 0.0107, 0.0433], ["Lu", 0.9883, 0.8347, 0.4118], ["O", 0.6504, 0.2716, 0.3453], ["Ti", 0.045, 0.8709, 0.9827], ["O", 0.7652, 0.073, 0.5092], ["O", 0.9114, 0.8208, 0.5993], ["O", 0.8753, 0.7519, 0.2733], ["O", 0.1471, 0.8631, 0.5248], ["O", 0.6824, 0.0128, 0.2565], ["O", 0.2986, 0.1813, 0.4693], ["Lu", 0.8475, 0.1943, 0.6265], ["Lu", 0.6438, 0.9705, 0.8094], ["Lu", 0.2533, 0.3596, 0.3898], ["O", 0.462, 0.8742, 0.8389], ["O", 0.3506, 0.7012, 0.0442], ["O", 0.0862, 0.7768, 0.8165], ["O", 0.1235, 0.4673, 0.8435], ["Lu", 0.824, 0.3732, 0.0777], ["O", 0.4803, 0.4892, 0.0575], ["Lu", 0.7568, 0.64, 0.977], ["Ti", 0.8441, 0.4546, 0.8028], ["O", 0.3787, 0.7713, 0.5472], ["O", 0.9162, 0.2425, 0.1907], ["O", 0.4956, 0.023, 0.4951], ["O", 0.5898, 0.6777, 0.8875], ["Lu", 0.9912, 0.6688, 0.6805], ["Lu", 0.2302, 0.3235, 0.9223], ["O", 0.1184, 0.7564, 0.2932], ["Lu", 0.4782, 0.6353, 0.4329], ["Lu", 0.4825, 0.1929, 0.4183], ["Lu", 0.2614, 0.8238, 0.1791], ["O", 0.0672, 0.9951, 0.8732], ["Lu", 0.3067, 0.1087, 0.1726], ["Lu", 0.0028, 0.6613, 0.1717], ["O", 0.6658, 0.9375, 0.9987], ["Lu", 0.6508, 0.2695, 0.8504], ["O", 0.0737, 0.2449, 0.9956], ["O", 0.6416, 0.7492, 0.4186], ["Lu", 0.5153, 0.7973, 0.0227], ["Lu", 0.5801, 0.0818, 0.0986], ["O", 0.0272, 0.6382, 0.4858], ["O", 0.3308, 0.5101, 0.501], ["O", 0.7734, 0.1077, 0.7907], ["O", 0.6682, 0.7397, 0.1307], ["Lu", 0.5641, 0.3741, 0.1979], ["Lu", 0.0807, 0.3719, 0.158], ["O", 0.3927, 0.3881, 0.2721], ["O", 0.6629, 0.256, 0.0577], ["Lu", 0.3664, 0.0318, 0.8735], ["O", 0.6842, 0.4672, 0.8927], ["Lu", 0.0309, 0.0924, 0.1796], ["Lu", 0.9617, 0.4651, 0.4327], ["Ti", 0.1314, 0.4543, 0.6804], ["Lu", 0.4216, 0.4342, 0.6566], ["Lu", 0.6812, 0.3986, 0.4949], ["Lu", 0.7246, 0.6284, 0.288], ["O", 0.5192, 0.3179, 0.5579], ["O", 0.536, 0.1095, 0.866], ["O", 0.2147, 0.4695, 0.0463], ["O", 0.9005, 0.5184, 0.9601], ["Lu", 0.0761, 0.9347, 0.6917], ["O", 0.0129, 0.1268, 0.679], ["O", 0.9647, 0.466, 0.6779], ["Lu", 0.9464, 0.1358, 0.8947], ["O", 0.1686, 0.2277, 0.2417], ["O", 0.8193, 0.6247, 0.7602], ["O", 0.5612, 0.5847, 0.6154], ["O", 0.853, 0.3057, 0.4623], ["Lu", 0.7306, 0.6911, 0.5975], ["O", 0.1433, 0.9597, 0.0998], ["O", 0.5854, 0.5081, 0.3503], ["O", 0.3497, 0.689, 0.302], ["O", 0.255, 0.0286, 0.6931], ["Ti", 0.5227, 0.513, 0.9022], ["O", 0.9066, 0.7751, 0.0265], ["O", 0.3881, 0.5771, 0.8096], ["Lu", 0.3349, 0.542, 0.1728], ["O", 0.7978, 0.5573, 0.4698], ["O", 0.1084, 0.3562, 0.5292], ["O", 0.1776, 0.6083, 0.6636], ["O", 0.8526, 0.3053, 0.8899], ["O", 0.7463, 0.352, 0.6866]]}, "run_times": ["r²SCAN and HSE06 on the channel's crystal in our DFT code (4 atoms): 11 s on 16 vCPUs (Intel Xeon).", "melt, quench and vibrations of the glass with PET-MAD, 6 runs (102 atoms): 1,221 to 1,552 s each on 4 vCPUs (AMD EPYC, Intel Xeon).", "r²SCAN relaxation of the glass in our DFT code, 6 runs (102 atoms): 172 to 1,055 s each on 16 vCPUs (AMD EPYC, Intel Xeon).", "levels of the glass in our DFT code, once with HSE06 and twice with dielectric-dependent PBE0, 6 runs (102 atoms): 502 to 1,461 s each on 16 vCPUs (AMD EPYC, Intel Xeon).", "melt and quench of the insulator on the channel with PET-MAD, 10 runs (279 atoms): 645 to 2,019 s each on 16 vCPUs (AMD EPYC, Intel Xeon).", "r²SCAN relaxation of the stack in our DFT code, 10 runs (369 atoms): 510 to 1,086 s each on 16 vCPUs (AMD EPYC, Intel Xeon)."]}